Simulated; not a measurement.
{"step": "Al(C2H5)3* → Al(C2H5)2* + C2H5*", "covered_by": "N(CH3)2*, 4 in the cell, or 3.4 a nm²", "face": "Al₃Sc(111)", "about": "Part of a network of reactions for the thermal atomic layer deposition of Al3Sc on itself. The slab was cut from the crystal at rev-vdW-DF2's lattice (a = 4.094 Å), and is 7.3 Å thick, with its lowest 50% of atoms held and Al and Sc outermost. In rev-vdW-DF2 it had the lowest surface energy of 9 endings of 5 low-index faces that aren't polar, each in its smallest cell, at chemical potentials midway between those of the film's equilibria with its two neighbouring solids. In rev-vdW-DF2's tests of this slab with Cl, CO and an adatom, a finer k-mesh than the energies' moved an energy of adsorption by up to 0.03 eV (2.3%), a wider cell (where the site was the same) by 0.04 eV (2.8%), and more held layers by 0.11 eV (7.6%), where the percentages are of those energies' mean size.", "method": "Plane-wave PAW DFT in our DFT code. rev-vdW-DF2 made the structures and vibrations, from starts that learned potentials proposed, and r²SCAN+rVV10, optB88-vdW and RPBE are single points on those structures. optB88-vdW is close kin to rev-vdW-DF2, so their agreement shows little. RPBE has no dispersion, so it binds large fragments too weakly, to the slab and to each other. A star marks what is adsorbed. Energies are electronic, with no zero-point energy unless they say so. PET-MAD ran with D3 dispersion. The slab is Al48Sc16, with its lowest 32 atoms held, in a cell of 1.16 nm² by 27.5 Å, with a dipole correction. Its k-mesh is 2×2 shifted for structures and 3×3 shifted for energies, which are extrapolated from a Gaussian smearing of 0.2 eV. Each energy had a search for lower electronic states. rev-vdW-DF2's also tested for a magnet, and the other methods have spin only where it found one. In a bond or a structure the slab's atoms are marked (s) and the layer's (l), and z is from the slab's highest atom under the layer alone. Atoms count as bonded within 1.22 times the sum of their covalent radii plus 0.1 Å, and hollows of different stacking aren't told apart. Wavenumbers are with the slab held still, so by the reduced mass the stretch of a bond to one of its atoms is too low, by up to about half where that atom is much the lighter. The layer is held still too, so the stretch of a heavy atom's bond to one of its light atoms can be several times too low. The layer's copies are spectators, and whatever the equation names is added to them. Every structure has that same count, which stay whole on the slab but are arranged anew, and its energy is taken against the layer alone, as its own search arranged it, which needn't be the lowest way. What is added can squeeze the spectators into the rest of a small cell, which can cost more than on a wide face at this coverage. Only a metal atom that is added, bare or in a complex, may bond to spectators, and not if one of its ligands is their like. Any other bond to one counts as another species, and so as another step. Whether such a layer would form, or last at a process's temperature, isn't tested here. Each reactant and product is at its lowest found, in a cell of its own with the whole layer. But Al(C2H5)3* was sought by landing the free molecule, so a lower form may lie behind a barrier. A path may pass through such a form, and the values still count from the given one.", "the_layer_alone_in_rev-vdW-DF2": {"copies_by_their_bonds": {"N to 1 Al and 1 Sc": 4}}, "search": "The learned potential PET-MAD began 18 scans and 40 guesses with the bonds half made, tried tops in 64 further arrangements of the spectators, and refined the lowest. DFT tried 3 of its lowest paths, and a lower one may exist. Moves between sites, of the spectators too, are taken to be faster than the step.", "known_errors": ["Against 15 barriers of small molecules on Ru, Rh, Ir and NiAl, derived from measurements (three are those of functionals that match molecular beams, one of them RPBE), the mean absolute error was 0.41 eV (46% of the mean size) in rev-vdW-DF2, 0.50 (55%) in r²SCAN+rVV10, 0.35 (39%) in optB88-vdW and 0.16 (18%) in RPBE. On average rev-vdW-DF2 put the 7 from the gas 0.56 eV (77%) too low, the 5 splittings on the surface 0.29 eV (31%) too low and the 3 recombinations 0.28 eV (22%) too high. In rev-vdW-DF2, 29 differences between them of over 0.2 eV (0.87 on average) were 58% off, and 86% had the right sign. So rev-vdW-DF2 missed our pass mark (0.2 eV and 25%, with differences under 50% off and 85% right in sign). RPBE met it. Trends between faces are barely tested. No measured case had a halogen, a precursor or a large ligand, or was on Mo or a silicide.", "In all 26 whole reactions that were checked against tabulated enthalpies (of metal halides, carbonyls and RuO₄), all four methods put the way from the gaseous precursor to the film too far uphill, by a mean 1.6 to 1.9 eV a molecule (47% to 57% of the mean size). Their spread doesn't show this error, and how it's shared among the steps is unknown.", "That check is of clean faces. Among spectators only two values were checked, water's binding among O on Ru and CO's barrier to burning among O on Rh (with 0.44 of a layer, against the measured 0.5), and the mean absolute error was 0.18 eV (20% of the mean size) in rev-vdW-DF2, 0.33 (37%) in r²SCAN+rVV10, 0.18 (21%) in optB88-vdW and 0.27 (30%) in RPBE. These are too few for a pass.", "A lower arrangement may exist. A fragment that is no step's reactant has seldom had such a start.", "Of 161 random states and tops on covered faces, a search twice as long from another seed found one lower by over 0.1 eV for 29 (18%), by 1.12 eV at most, and only a higher one for 25. It found one for 1 of the 2 that had none.", "In 14 random cases with no spin in the narrower cells, VASP's r²SCAN+rVV10 gave the saddles' heights over their two ends within 0.008 eV of this program's on average (1.0% of their mean size), and 0.04 eV at worst."], "outcome": "The top is a saddle that was converged on DFT's forces, with a negative curvature along its mode. DFT relaxations from its two sides gave the structures before and after it. Those could stop at 0.05 eV/Å, so either may be a shelf and no true minimum.", "top_above_the_reactants_eV": {"covered": {"rev-vdW-DF2": 0.76, "r²SCAN+rVV10": 0.68, "optB88-vdW": 0.87, "RPBE": 2.41, "range": "1.73 eV, 147% of their mean size (0.19 eV without RPBE)"}, "clean": {"rev-vdW-DF2": 0.18, "r²SCAN+rVV10": 0.13, "optB88-vdW": 0.21, "RPBE": 0.24}}, "top_above_the_free_molecule_eV": {"covered": {"rev-vdW-DF2": 0.2, "r²SCAN+rVV10": 0.07, "optB88-vdW": 0.08, "RPBE": 2.74, "range": "2.67 eV, 346% of their mean size (0.13 eV without RPBE)", "signs": "agree"}, "clean": {"rev-vdW-DF2": -1.25, "r²SCAN+rVV10": -1.34, "optB88-vdW": -1.27, "RPBE": 0.19}}, "rise_of_the_top_from_the_clean_face_eV": {"rev-vdW-DF2": 1.45, "r²SCAN+rVV10": 1.41, "optB88-vdW": 1.36, "RPBE": 2.55, "range": "1.19 eV, 70% of their mean size (0.09 eV without RPBE)", "signs": "agree"}, "rates": {"about": "By transition-state theory, at kT/h over the highest in free energy of the top and the two sides, with no tunnelling, diffusion or count of equivalent paths. Where two fragments meet, a constant is per site, and is to be multiplied by both coverages. The adsorbate's atoms vibrate harmonically on a rigid slab, with imaginary modes and those under 50 cm⁻¹ raised to that, which understates the entropy of what is loosely bound. They leave out the layer's own vibrations and the entropy of its arrangements. The products apart have no energy here, so no rise to them is counted.", "°C": [200, 300, 400], "forward": {"rev-vdW-DF2_zero_point_change_to_the_top_eV": 0.03, "rev-vdW-DF2_prefactor_over_the_top_at_300_°C_per_s": "6.6e+09", "log10_rate_constant_per_s": {"rev-vdW-DF2": [1.5, 2.9, 3.9], "r²SCAN+rVV10": [2.4, 3.6, 4.5], "optB88-vdW": [0.3, 1.9, 3.1], "RPBE": [-16.0, -11.6, -8.4], "range": [18.4, 15.2, 12.9], "range_without_RPBE": [2.1, 1.7, 1.4]}}, "from_the_gas": {"about": "Of an ideal gas that is trapped at every collision, and then either leaves or takes this step, on 15 sites a nm². It assumes a free way to where the path begins, which may be a ready hole in the layer, so the real chance may be orders of magnitude lower.", "collisions_per_site_and_s_at_10_Pa": [7600.0, 6900.0, 6300.0], "log10_chance_per_collision_if_the_way_in_is_free": {"rev-vdW-DF2": [-11.0, -10.5, -10.0], "r²SCAN+rVV10": [-9.7, -9.3, -9.1], "optB88-vdW": [-9.8, -9.4, -9.2], "RPBE": [-38.1, -32.8, -29.1], "range": [28.4, 23.5, 20.0], "range_without_RPBE": [1.3, 1.2, 0.9]}}}, "in_rev-vdW-DF2": {"apart": {"Al(C2H5)3*": "it lies clear of the slab"}, "along_the_path": {"before": {"eV_against_the_top_on_the_structures_mesh": -0.29, "parting_Al1–C2_Å": 2.04, "bonded": "Al to 2 Al and 1 Sc; C to 1 Sc; H to 1 Sc"}, "top": {"eV_against_the_top_on_the_structures_mesh": 0.0, "parting_Al1–C2_Å": 2.45, "bonded": "Al to 2 Al and 1 Sc; C to 1 Al; C to 1 Sc; H to 1 Sc"}, "after": {"eV_against_the_top_on_the_structures_mesh": -0.19, "parting_Al1–C2_Å": 3.17, "bonded": "Al to 2 Al and 1 Sc; C to 1 Al and 1 Sc; H to 1 Sc"}}, "at_the_top": {"bonds_to_the_slab_Å": {"Al1–Al(s)": [2.73, 2.79], "Al1–Sc(s)": [3.02], "C2–Al(s)": [2.22], "C16–Sc(s)": [2.8], "H18–Sc(s)": [2.2]}, "own_bonds_Å": {"Al1–C2": 2.45, "C2–C5": 1.53, "Al1–C9": 2.04, "C9–C12": 1.53, "Al1–C16": 2.02, "C16–C19": 1.54}, "bader_charge_e": -0.73, "bader_charges_e": {"Al1": 1.53, "C2": -0.7, "C5": 0.03, "C9": -0.6, "C12": 0.04, "C16": -0.67, "C19": 0.03}, "work_function_eV": {"the_layer_alone": 3.24, "with_it": 3.35}, "wavenumbers_cm-1": "148i 86 89 105 113 142 147 158 185 194 213 231 237 243 246 283 292 320 344 438 496 531 575 615 849 902 920 925 951 966 975 982 994 1143 1175 1178 1190 1237 1282 1334 1346 1352 1354 1361 1405 1439 1443 1444 1449 1455 1459 2707 2823 2905 2916 2923 2924 2931 2964 2967 2979 2988 3003 3005 3020 3059", "to_the_nearest_spectators_Å": ["H17–H(l) 1.97", "H22–H(l) 2.13", "Al1–H(l) 2.81"], "structure_Å": "Al1 0.00 0.00 2.10; C2 0.22 -2.44 2.13; H3 1.13 -2.03 2.60; H4 0.62 -3.40 1.75; C5 -0.84 -2.82 3.17; H6 -1.65 -3.38 2.68; H7 -1.30 -1.96 3.67; H8 -0.42 -3.47 3.96; C9 0.82 0.00 3.97; H10 1.71 -0.66 3.96; H11 0.05 -0.60 4.50; C12 1.13 1.23 4.83; H13 1.95 1.83 4.42; H14 0.27 1.90 4.94; H15 1.44 0.93 5.85; C16 -1.95 0.44 2.42; H17 -2.45 -0.52 2.61; H18 -2.58 0.91 1.61; C19 -2.11 1.35 3.65; H20 -3.16 1.62 3.83; H21 -1.74 0.86 4.56; H22 -1.55 2.29 3.54; Sc(s) -1.62 0.70 -0.35; Al(s) 1.25 0.66 -0.23; Al(s) -0.21 -1.85 0.03; H(l) -3.98 -1.75 2.52; H(l) -2.68 4.07 3.18; H(l) 1.00 2.57 2.62"}}, "notes": ["Al(C2H5)3* is bound differently on the clean face (Al to 2 Al and 1 Sc; C to 1 Sc; H to 1 Sc), so the two faces' values are of unlike states.", "In RPBE the reactant lies above the free molecule at this structure, so barriers and rates from that state mean little there."], "doubts": ["The barrier to getting through the layer from the gas has no estimate here, and may be what limits this step."], "run_times": ["a search for a fragment's layers with the learned potential PET-MAD (172 atoms): 4,775 s on 16 vCPUs (AMD EPYC).", "anneals by molecular dynamics, and relaxations with a learned potential, and not DFT (100 atoms): 102 s on one shared H100.", "relaxations with a learned potential, and not DFT (100 atoms): 1 s on one shared H100.", "rev-vdW-DF2 relaxation of a slab in our DFT code, 5 runs (100 atoms): 69 to 100 s each on 16 vCPUs (AMD EPYC).", "rev-vdW-DF2 single point on a slab in our DFT code, with a search for lower electronic states, 4 runs (100 to 122 atoms): 57 to 515 s each on 16 vCPUs (AMD EPYC, Intel Xeon).", "a search for a fragment's poses with the learned potential PET-MAD (86 atoms): 1,544 s on 16 vCPUs (AMD EPYC).", "a search for a step's saddles with the learned potential PET-MAD, 2 runs (86 to 122 atoms): 1,606 to 1,834 s each on 16 vCPUs (AMD EPYC).", "a search for a fragment's poses among spectators with the learned potential PET-MAD (122 atoms): 1,414 s on 16 vCPUs (AMD EPYC).", "rev-vdW-DF2 search for a saddle and its ends in our DFT code, with the learned potential PET-MAD choosing the steps (122 atoms): 612 s on 16 vCPUs (AMD EPYC).", "r²SCAN+rVV10 single point on a slab in our DFT code, with a search for lower electronic states, 2 runs (100 to 122 atoms): 94 to 158 s each on 16 vCPUs (AMD EPYC, Intel Xeon).", "optB88-vdW single point on a slab in our DFT code, with a search for lower electronic states, 2 runs (100 to 122 atoms): 32 to 40 s each on 16 vCPUs (AMD EPYC).", "RPBE single point on a slab in our DFT code, with a search for lower electronic states, 2 runs (100 to 122 atoms): 23 to 65 s each on 16 vCPUs (AMD EPYC, Intel Xeon).", "rev-vdW-DF2 force constants of an adsorbate by finite differences in our DFT code, 4 runs (122 atoms): 267 to 482 s each on 16 vCPUs (AMD EPYC)."]}